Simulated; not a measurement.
{"material": "amorphous Ge₈As₅Se₇₁S₁₆", "family": "infrared chalcogenide glasses", "design": {"base": "Se", "second": "As", "second_percent": 5, "third": "S", "third_percent": 16, "fourth": "Ge", "fourth_percent": 8}, "nominal_atomic_percent": {"As": 5.0, "Ge": 8.0, "S": 16.0, "Se": 71.0}, "method": "One cell of this glass, which learned potentials quenched from the melt and DFT then relaxed. One cell's values scatter about the glass's. The melts were cooled under a load, which was chosen to bring six trial glasses near their measured densities. So fast a quench leaves more disorder than a real glass has, and the composition may really crystallise or unmix. VASP then calculated the cells in r²SCAN+rVV10 at one k-point, without spin. A cell counts as relaxed if no force is over 0.15 eV/Å. A learned potential proposes how the ions follow a strain or a field, and directions in which it slides are pinned. That can leave one cell's modulus a fifth too high. The moduli are Voigt's averages, an upper bound. Neighbours are counted within 0.4 Å of the sum of their covalent radii but not across four-membered rings, and their means are over the atoms. The mean bond length averages each kind of bond's median. The formation energy is from the elements' crystals and molecules, whose runs had their own cutoff and k-meshes, with no correction. The electrons' responses are plain r²SCAN's. The spectrum is of independent electrons on a finer mesh, with the empty bands raised by HSE06's shift. Tauc's line is fitted where α is 100,000 to 400,000 per cm. The index is at 1550 nm, from that spectrum alone. The index leaves out the defects' absorption, below the Tauc gap or under 0.25 eV in r²SCAN. A nearly gapless cell's index can be a fifth from the others'.", "check_against_measurements": {"summary": "Against measurements on chalcogenide films and glasses, this method's mean error, and its root-mean-square error in a change, were: density 3% low and 4% (32 cases, and 1 with no value); Young's modulus 14% low and 20% (32 cases); index 7% high and 11% (18 cases); dielectric constant κ 4% high and 24% (8 cases, and 2 with no value); Tauc gap 22% low and 29% (27 cases). Over amorphous materials of all sorts, they were 1% high and 2% for 50 bond lengths, and 1% high and 13% for 53 coordination numbers. Between like materials the Tauc gap did no better than predicting no change. There were too few cases to judge dielectric constant κ. No formation energy or thermal conductivity was compared.", "properties": {"density": {"bar": "met", "least_change_taken_as_resolved": "10%"}, "Young's modulus": {"bar": "missed, with an error in a change of 20%, against a bar of 13% and 44% for predicting no change", "least_change_taken_as_resolved": "22%"}, "refractive index": {"bar": "missed, with an error in a change of 11%, against a bar of 3.5% and 22% for predicting no change", "least_change_taken_as_resolved": "13%"}, "mean bond length": {"bar": "missed, with an error in a change of 2.7% among films, against a bar of 2% and 22% for predicting no change", "least_change_taken_as_resolved": "4%"}, "mean coordination number": {"bar": "missed, with an error in a change of 13% (15% among films), against a bar of 10% and 69% for predicting no change", "least_change_taken_as_resolved": "17%"}}, "failed": {"Tauc gap, between like materials": "an error in a change of 29%, against a bar of 9% and 24% for predicting no change"}}, "atoms_in_the_cell": {"As": 6, "Ge": 8, "S": 16, "Se": 72}, "density_g_per_cm3": 3.979, "youngs_modulus_gpa": 12.85, "mean_coordination": 2.216, "mean_bond_length_angstrom": 2.332, "formation_energy_ev_per_atom": -0.006, "static_dielectric_constant": 7.62, "refractive_index": 2.527, "tauc_gap_ev": 1.535, "bulk_modulus_gpa": 11.042, "shear_modulus_gpa": 4.919, "electronic_dielectric_constant": 6.423, "hse06_gap_between_levels_at_gamma_ev": 1.963, "failures": [], "structure_from_the_learned_potential": {"cubic_cell_side_angstrom": 14.446, "positions_angstrom": {"As": [[8.377, 2.166, 11.946], [2.945, 2.3, 9.79], [13.627, 7.262, 0.177], [3.486, 12.936, 11.602], [3.168, 4.807, 13.168], [10.333, 7.348, 13.934]], "Ge": [[11.844, 4.967, 8.867], [11.667, 3.01, 11.484], [2.387, 3.08, 6.385], [3.296, 6.168, 4.401], [14.121, 7.462, 7.817], [10.882, 8.411, 9.063], [4.623, 9.18, 3.802], [3.754, 7.362, 10.841]], "S": [[1.875, 1.271, 5.102], [11.135, 1.955, 4.272], [1.738, 6.86, 8.418], [13.126, 4.458, 10.601], [10.653, 3.169, 8.213], [5.081, 4.838, 4.043], [0.05, 11.397, 2.646], [5.54, 4.688, 6.03], [8.442, 13.264, 13.177], [1.534, 12.662, 3.301], [7.664, 0.815, 8.674], [6.265, 8.007, 2.807], [13.095, 5.579, 7.141], [1.698, 5.013, 5.463], [10.124, 6.318, 9.237], [8.892, 4.961, 1.729]], "Se": [[3.942, 8.02, 5.75], [9.485, 1.622, 0.78], [11.252, 12.782, 3.46], [9.805, 13.072, 11.446], [3.038, 12.721, 1.713], [1.295, 3.849, 14.401], [12.046, 5.658, 13.828], [10.211, 10.669, 3.358], [14.435, 1.711, 4.146], [8.092, 1.902, 6.754], [4.465, 5.47, 9.497], [14.198, 0.418, 10.698], [13.164, 8.538, 9.699], [2.481, 10.92, 12.442], [13.973, 12.16, 6.057], [4.83, 5.8, 0.229], [3.893, 0.298, 8.759], [5.534, 11.365, 4.139], [10.848, 10.985, 11.854], [13.326, 7.077, 2.578], [6.782, 5.715, 9.311], [4.721, 2.752, 6.775], [7.061, 11.012, 1.096], [12.018, 9.051, 14.348], [9.68, 4.191, 12.009], [13.854, 13.079, 12.196], [13.621, 4.8, 2.808], [2.612, 12.882, 9.345], [12.881, 12.644, 1.779], [13.194, 12.931, 8.13], [2.58, 8.748, 9.281], [7.078, 7.846, 8.329], [10.842, 4.182, 4.715], [11.159, 1.56, 9.644], [0.414, 11.131, 11.353], [9.65, 12.843, 6.862], [12.623, 1.615, 13.172], [4.413, 12.144, 6.009], [6.659, 2.923, 13.439], [6.326, 1.746, 2.349], [11.113, 11.986, 8.578], [5.564, 8.511, 11.826], [14.263, 8.556, 5.715], [6.76, 2.224, 10.09], [9.686, 7.379, 5.722], [9.549, 9.321, 10.852], [7.671, 0.221, 5.149], [7.348, 7.698, 6.006], [2.475, 6.918, 2.265], [5.698, 10.22, 10.114], [8.025, 11.133, 6.93], [8.698, 4.462, 3.857], [6.09, 12.076, 7.82], [2.739, 9.289, 2.398], [11.732, 2.257, 0.8], [1.42, 4.135, 2.309], [5.599, 0.29, 4.112], [9.533, 13.701, 0.615], [4.267, 2.367, 1.53], [5.755, 12.154, 11.404], [6.159, 8.885, 0.789], [1.067, 10.415, 6.367], [1.109, 2.982, 8.379], [12.584, 1.245, 5.694], [6.465, 5.3, 13.076], [1.619, 1.582, 11.629], [2.069, 14.274, 0.192], [2.027, 6.73, 12.344], [9.387, 10.52, 1.173], [9.537, 7.116, 1.789], [10.644, 9.211, 6.789], [4.006, 0.97, 14.086]]}}, "structure_relaxed_by_dft": {"cubic_cell_side_angstrom": 14.45, "positions_angstrom": {"As": [[8.37, 2.197, 11.894], [3.034, 2.241, 9.629], [13.592, 7.201, 0.3], [3.524, 12.864, 11.698], [3.1, 4.603, 13.161], [10.37, 7.231, 13.818]], "Ge": [[11.854, 5.023, 8.86], [11.705, 3.086, 11.497], [2.452, 2.984, 6.275], [3.305, 6.177, 4.464], [14.056, 7.571, 7.776], [10.848, 8.45, 9.001], [4.509, 9.234, 3.919], [3.558, 7.243, 10.857]], "S": [[1.962, 1.268, 4.868], [11.174, 1.845, 4.216], [1.683, 6.962, 8.342], [13.14, 4.571, 10.616], [10.658, 3.215, 8.235], [5.124, 4.906, 4.057], [0.004, 11.384, 2.618], [5.591, 4.644, 6.032], [8.576, 13.291, 13.152], [1.529, 12.615, 3.28], [7.6, 0.882, 8.663], [6.102, 8.152, 2.73], [13.05, 5.678, 7.096], [1.726, 4.968, 5.514], [10.119, 6.36, 9.271], [8.769, 4.937, 1.699]], "Se": [[3.951, 7.99, 5.86], [9.604, 1.623, 0.763], [11.211, 12.612, 3.586], [9.961, 13.108, 11.442], [2.996, 12.689, 1.668], [1.167, 3.737, 14.425], [11.992, 5.495, 14.188], [10.22, 10.478, 3.292], [14.446, 1.714, 4.081], [8.12, 1.962, 6.738], [4.471, 5.578, 9.357], [14.309, 0.441, 10.651], [13.12, 8.659, 9.668], [2.413, 10.897, 12.517], [14.145, 12.291, 6.103], [4.747, 5.803, 0.105], [4.113, 0.159, 8.849], [5.501, 11.389, 4.227], [10.87, 10.946, 11.83], [13.312, 7.098, 2.718], [6.77, 6.001, 9.361], [4.803, 2.646, 6.642], [7.132, 11.275, 1.268], [12.021, 8.965, 14.267], [9.704, 4.209, 12.091], [13.877, 13.11, 12.133], [13.63, 4.809, 2.889], [2.77, 12.782, 9.398], [12.817, 12.674, 1.871], [13.21, 13.021, 8.133], [2.449, 8.783, 9.404], [7.096, 8.023, 8.204], [10.905, 4.075, 4.687], [11.21, 1.619, 9.667], [0.418, 11.153, 11.313], [9.678, 12.962, 6.888], [12.685, 1.632, 13.133], [4.518, 12.404, 6.052], [6.73, 2.888, 13.491], [6.422, 1.873, 2.329], [11.174, 11.976, 8.512], [5.266, 8.278, 12.137], [14.295, 8.698, 5.693], [6.789, 2.396, 10.03], [9.749, 7.29, 5.689], [9.438, 9.499, 10.658], [7.814, 0.288, 5.112], [7.412, 7.666, 5.906], [2.443, 6.934, 2.348], [5.663, 9.956, 10.467], [8.055, 11.198, 6.857], [8.759, 4.486, 3.857], [6.087, 11.82, 7.861], [2.534, 9.305, 2.624], [11.857, 2.205, 0.803], [1.406, 4.121, 2.296], [5.778, 0.28, 4.003], [9.614, 13.711, 0.614], [4.318, 2.457, 1.608], [5.765, 11.907, 11.716], [5.916, 9.326, 0.876], [1.156, 10.49, 6.437], [1.127, 2.676, 8.233], [12.615, 1.095, 5.624], [6.344, 5.228, 12.93], [1.732, 1.617, 11.534], [2.052, 14.373, 0.284], [1.812, 6.369, 12.189], [9.37, 10.49, 1.124], [9.084, 7.127, 1.495], [10.691, 9.162, 6.698], [4.005, 1.036, 14.174]]}}, "run_times": ["melt and quench on a learned NEP in LAMMPS, and an anneal on PET-MAD-S 1.6, 6 runs (98 to 102 atoms): 824 to 1,818 s each on 4 vCPUs (AMD EPYC).", "r²SCAN+rVV10 relaxation in VASP, 6 runs (98 to 102 atoms): 648 to 2,774 s each on 16 vCPUs (AMD EPYC, Intel Xeon).", "r²SCAN response to a field in VASP, 4 runs (98 to 102 atoms): 1,253 to 2,149 s each on 16 vCPUs (AMD EPYC, Intel Xeon).", "r²SCAN+rVV10 force constants in VASP, 4 runs (98 to 102 atoms): 404 to 1,145 s each on 16 vCPUs (AMD EPYC, Intel Xeon).", "r²SCAN+rVV10 elastic constants in VASP, 6 runs (98 to 102 atoms): 944 to 1,758 s each on 16 vCPUs (AMD EPYC, Intel Xeon).", "HSE06 levels in VASP, 4 runs (98 to 102 atoms): 226 to 284 s each on 16 vCPUs (AMD EPYC).", "r²SCAN optical spectrum in VASP, 4 runs (98 to 102 atoms): 528 to 1,400 s each on 16 vCPUs (AMD EPYC)."]}